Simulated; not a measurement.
{"material": "ZrRu on In₂AsP(001)", "family": "metallic compounds on III–V and II–VI semiconductors", "design": {"semiconductor": "In2AsP", "face": "(001)", "contact": "ZrRu"}, "name": "ZrRu on In₂AsP(001)", "semiconductor": "In2AsP", "semiconductor_face": "(001)", "contact": "ZrRu", "contact_structure": "relaxed from COD 1539013", "contact_space_group": "Pm-3m", "spin": "none, so any magnetic order is left out", "terminating_element": null, "segregated_element": null, "method": "Periodic cells of alternating semiconductor and contact, each with two interfaces and its own orientation of the contact, which takes the strain. The learned potential PET-MAD chose each cell's endings and arrangement. Our DFT code then relaxed all but the semiconductor's middle in r²SCAN (PAW, 480 eV). A barrier joins r²SCAN's Fermi level to the bulk's HSE06 band edges through the electrostatic potential in that middle, with spin–orbit coupling in the valence edge. It and the interface energy are means of the cell's two interfaces. The interface energy is against the bulk semiconductor and the strained contact, whose strain energy is the learned potential's, at the chemical potentials given, which are in the middle of any range that is left free, and against the pure element for any added atoms. That with no reservoir has each cell at the potentials that favour it least, of those that the two crystals allow with the difference between the two mixed elements held as given. A relaxation has settled once its forces are under 0.12 eV/Å and the next step promises under 0.03 eV, or once they are under 0.35 eV/Å and two steps have gained under 0.03 eV.", "check_against_measurements": {"summary": "This method failed its comparison with measurements on such contacts. Against 47 published barriers of cleanly laid contacts on III–V crystals, nearly all pure metals and two on an antimony-covered face, it was 0.30 eV off (root mean square), and 0.19 eV too low on average. The difference between two contacts on one crystal was 0.22 eV off, which is worse than the 0.17 eV of predicting none, though the difference between two semiconductors under one metal did beat that. These compounds, the ordered alloys and interface energies are unchecked. So these values are this method's, and aren't known to be a real contact's.", "properties": {}}, "notes": ["arsenic's chemical potential is against its layers as r²SCAN relaxed them, which lie much further apart than in grey arsenic", "every interface is clean and at 0 K; the search lets the outer 3 to 4 Å of each crystal mix, which for a reactive metal can take up most or all of the contact, as that may be only 11 Å thick", "the search is short and can miss the lowest arrangement, and the barriers have no image lowering or band bending", "the k-mesh is shifted to leave out the zone's centre, so states at a band's very edge aren't sampled; a negative barrier means that the Fermi level lies in the band, and its size is rough", "VASP supplied the band edges' small steps from the k-mesh to the true extrema, and the spin–orbit shift", "the two mixed elements' chemical potentials differ as the energies of formation of InAs and InP do, or as nearly as the contact allows", "In₂AsP is an ordered crystal, which stands for the alloy with equal parts"], "caution": "Some of these results are doubtful; see the notes after them.", "electron_barrier_eV": -0.07, "hole_barrier_eV": 0.82, "hse06_band_gap_eV": 0.75, "interface_energy_J_per_m2": -0.14, "interface_energy_with_no_reservoir_J_per_m2": 0.67, "values_are": "means over the cells", "cells_without_a_result": 0, "barrier_standard_error_eV": 0.14, "barrier_standard_error_is": "from the 0.14 eV by which such a contact's cells usually scatter", "chemical_potentials_against_the_elements_eV": {"In": -0.37, "As": -0.39, "P": -0.37, "Zr": -0.73, "Ru": -0.73}, "cells": [{"contact_face": "(100)", "contact_strains_percent": [3.0, 3.0], "area_angstrom2": 90.2, "formula": "As25In45P29Ru32Zr40", "electron_barrier_eV": -0.07, "hole_barrier_eV": 0.82, "interface_energy_J_per_m2": -0.14, "k_mesh": [4, 4, 1], "largest_force_eV_per_angstrom": 0.09, "relaxation_settled": true, "thickest_mixed_layer_angstrom": 0.0, "contact_atoms": 72, "contact_atoms_over_3.6_angstrom_from_the_semiconductors": 43, "structure_from_the_learned_potential": {"lattice_angstrom": [[-8.495, 4.248, 0.0], [-4.247, -8.496, 0.0], [-0.264, 4.382, 43.527]], "species": ["Zr", "Zr", "Zr", "Zr", "Zr", "Zr", "Zr", "Zr", "Ru", "Ru", "Ru", "Ru", "Ru", "Ru", "Ru", "Ru", "Zr", "Zr", "Zr", "Zr", "Zr", "Zr", "Zr", "Zr", "P", "P", "P", "P", "P", "P", "P", "In", "In", "In", "In", "In", "As", "As", "As", "As", "As", "In", "In", "In", "In", "In", "P", "P", "P", "P", "P", "In", "In", "In", "In", "In", "As", "As", "As", "As", "As", "In", "In", "In", "In", "In", "P", "P", "P", "P", "P", "In", "In", "In", "In", "In", "As", "As", "As", "As", "As", "In", "In", "In", "In", "In", "P", "P", "P", "P", "P", "In", "In", "In", "In", "In", "As", "As", "As", "As", "As", "In", "In", "In", "In", "In", "P", "P", "P", "P", "P", "In", "In", "In", "In", "In", "As", "As", "As", "As", "As", "P", "P", "Zr", "Zr", "Zr", "Zr", "Zr", "Zr", "Zr", "Zr", "Ru", "Ru", "Ru", "Ru", "Ru", "Ru", "Ru", "Ru", "Zr", "Zr", "Zr", "Zr", "Zr", "Zr", "Zr", "Zr", "Ru", "Ru", "Ru", "Ru", "Ru", "Ru", "Ru", "Ru", "Zr", "Zr", "Zr", "Zr", "Zr", "Zr", "Zr", "Zr", "Ru", "Ru", "Ru", "Ru", "Ru", "Ru", "Ru", "Ru"], "cartesian_positions_angstrom": [[-6.09, -1.962, -18.441], [-9.278, -3.026, -18.41], [-7.147, 1.228, -18.416], [-10.333, 0.161, -18.405], [-2.9, -0.895, -18.394], [-12.463, -4.082, -18.376], [-5.032, -5.155, -18.365], [-8.21, -6.211, -18.352], [-8.215, -0.904, -16.815], [-10.329, -5.153, -16.801], [-11.387, -1.949, -16.787], [-5.018, 0.164, -16.788], [-3.963, -3.028, -16.792], [-6.108, -7.268, -16.773], [-9.285, 2.28, -16.777], [-7.171, -4.096, -16.764], [-6.113, -1.971, -15.217], [-9.267, -2.991, -15.142], [-7.186, 1.184, -15.146], [-10.269, 0.143, -15.114], [-2.898, -0.902, -15.089], [-12.459, -4.073, -15.062], [-5.025, -5.135, -15.021], [-8.225, -6.21, -14.941], [-10.372, -5.15, -14.274], [-6.079, -7.274, -14.187], [-3.954, -2.994, -14.198], [-5.127, 0.088, -14.181], [-11.347, -1.947, -14.173], [-9.26, 2.275, -14.126], [-7.166, -3.975, -14.12], [-8.482, -0.238, -12.403], [-4.215, -8.409, -12.092], [-4.278, -4.633, -12.029], [-8.443, -4.91, -11.852], [-4.233, 0.712, -11.78], [-10.542, -0.015, -10.639], [-6.487, 0.045, -10.577], [-2.076, -0.007, -10.486], [-10.598, -4.217, -10.5], [-6.338, -4.209, -10.435], [-6.402, 2.145, -8.94], [-10.603, -2.071, -8.955], [-6.354, -6.36, -8.907], [-6.374, -2.043, -8.944], [-2.128, -2.176, -8.97], [-8.495, -6.372, -7.501], [-8.495, -2.124, -7.501], [-4.247, -6.372, -7.501], [-4.247, -2.124, -7.501], [-8.495, 2.124, -7.501], [-8.495, -4.248, -6.048], [-8.495, 0.0, -6.048], [-4.247, -4.248, -6.048], [-4.247, 0.0, -6.048], [0.0, 0.0, -6.048], [-10.618, -4.248, -4.501], [-10.618, 0.0, -4.501], [-6.371, -4.248, -4.501], [-6.371, 0.0, -4.501], [-2.124, 0.0, -4.501], [-6.371, 2.124, -2.952], [-10.618, -2.124, -2.952], [-6.371, -6.372, -2.952], [-6.371, -2.124, -2.952], [-2.124, -2.124, -2.952], [-8.495, -6.372, -1.5], [-8.495, -2.124, -1.5], [-4.247, -6.372, -1.5], [-4.247, -2.124, -1.5], [-8.495, 2.124, -1.5], [-8.495, -4.248, -0.047], [-8.495, 0.0, -0.047], [-4.247, -4.248, -0.047], [-4.247, 0.0, -0.047], [0.0, 0.0, -0.047], [-10.618, -4.248, 1.5], [-10.618, 0.0, 1.5], [-6.371, -4.248, 1.5], [-6.371, 0.0, 1.5], [-2.124, 0.0, 1.5], [-6.371, 2.124, 3.048], [-10.618, -2.124, 3.048], [-6.371, -6.372, 3.048], [-6.371, -2.124, 3.048], [-2.124, -2.124, 3.048], [-8.495, -6.372, 4.501], [-8.495, -2.124, 4.501], [-4.247, -6.372, 4.501], [-4.247, -2.124, 4.501], [-8.495, 2.124, 4.501], [-8.495, -4.248, 5.954], [-8.495, 0.0, 5.954], [-4.247, -4.248, 5.954], [-4.247, 0.0, 5.954], [0.0, 0.0, 5.954], [-10.618, -4.248, 7.501], [-10.618, 0.0, 7.501], [-6.371, -4.248, 7.501], [-6.371, 0.0, 7.501], [-2.124, 0.0, 7.501], [-6.384, 2.125, 9.055], [-10.581, -2.138, 9.077], [-6.378, -6.37, 8.993], [-6.378, -2.087, 9.039], [-2.164, -2.15, 9.035], [-4.254, -6.412, 10.47], [-8.495, -6.332, 10.48], [-4.281, -2.081, 10.526], [-8.522, 2.086, 10.526], [-8.448, -2.138, 10.585], [-0.739, -0.002, 11.748], [-3.584, 0.06, 11.772], [-4.679, -4.268, 11.854], [-7.73, -4.288, 11.892], [-8.696, -0.005, 11.996], [-2.43, -4.576, 13.43], [-9.527, -3.936, 14.097], [-4.237, 1.284, 14.187], [-8.532, 3.432, 14.234], [-6.247, -2.847, 14.28], [-7.449, 0.272, 14.412], [-5.28, -6.076, 14.542], [-11.598, -2.774, 15.268], [-7.399, -5.014, 15.317], [-6.377, 2.412, 15.33], [-2.116, 0.263, 15.402], [-8.497, -1.822, 15.407], [-9.635, 1.286, 15.408], [-4.145, -3.943, 15.42], [-5.28, -0.772, 15.476], [-9.534, -3.956, 16.988], [-8.474, 3.494, 17.008], [-4.23, 1.358, 17.027], [-3.162, -1.831, 17.044], [-6.361, -2.874, 17.056], [-7.422, 0.294, 17.059], [-10.582, -0.789, 17.083], [-5.287, -6.085, 17.077], [-11.657, -2.894, 18.633], [-6.356, 2.426, 18.635], [-7.413, -5.016, 18.648], [-2.098, 0.296, 18.669], [-8.478, -1.832, 18.684], [-9.537, 1.365, 18.68], [-4.227, -3.955, 18.696], [-5.288, -0.768, 18.704], [-3.166, -1.831, 20.292], [-8.475, 3.48, 20.24], [-5.291, -6.079, 20.274], [-10.601, -0.768, 20.291], [-7.415, 0.295, 20.274], [-4.228, 1.358, 20.258], [-9.539, -3.956, 20.247], [-6.354, -2.894, 20.277], [-9.538, 1.356, 21.898], [-6.351, 2.42, 21.869], [-11.66, -2.888, 21.88], [-8.475, -1.828, 21.917], [-5.288, -0.768, 21.92], [-2.102, 0.296, 21.893], [-7.411, -5.013, 21.891], [-4.226, -3.952, 21.917], [-3.17, -1.83, 23.533], [-8.476, 3.48, 23.483], [-5.291, -6.077, 23.524], [-10.6, -0.769, 23.527], [-7.415, 0.29, 23.528], [-4.23, 1.355, 23.513], [-9.538, -3.952, 23.512], [-6.354, -2.891, 23.529]]}, "structure_relaxed_in_r2scan": {"lattice_angstrom": [[-8.495, 4.248, 0.0], [-4.247, -8.496, 0.0], [-0.247, 4.398, 43.439]], "species": ["Zr", "Zr", "Zr", "Zr", "Zr", "Zr", "Zr", "Zr", "Ru", "Ru", "Ru", "Ru", "Ru", "Ru", "Ru", "Ru", "Zr", "Zr", "Zr", "Zr", "Zr", "Zr", "Zr", "Zr", "P", "P", "P", "P", "P", "P", "P", "In", "In", "In", "In", "In", "As", "As", "As", "As", "As", "In", "In", "In", "In", "In", "P", "P", "P", "P", "P", "In", "In", "In", "In", "In", "As", "As", "As", "As", "As", "In", "In", "In", "In", "In", "P", "P", "P", "P", "P", "In", "In", "In", "In", "In", "As", "As", "As", "As", "As", "In", "In", "In", "In", "In", "P", "P", "P", "P", "P", "In", "In", "In", "In", "In", "As", "As", "As", "As", "As", "In", "In", "In", "In", "In", "P", "P", "P", "P", "P", "In", "In", "In", "In", "In", "As", "As", "As", "As", "As", "P", "P", "Zr", "Zr", "Zr", "Zr", "Zr", "Zr", "Zr", "Zr", "Ru", "Ru", "Ru", "Ru", "Ru", "Ru", "Ru", "Ru", "Zr", "Zr", "Zr", "Zr", "Zr", "Zr", "Zr", "Zr", "Ru", "Ru", "Ru", "Ru", "Ru", "Ru", "Ru", "Ru", "Zr", "Zr", "Zr", "Zr", "Zr", "Zr", "Zr", "Zr", "Ru", "Ru", "Ru", "Ru", "Ru", "Ru", "Ru", "Ru"], "cartesian_positions_angstrom": [[-6.095, -1.978, -18.421], [-9.284, -3.044, -18.386], [-7.158, 1.213, -18.392], [-10.344, 0.144, -18.381], [-2.907, -0.912, -18.373], [-12.468, -4.101, -18.305], [-5.036, -5.168, -18.276], [-8.217, -6.227, -18.304], [-8.214, -0.917, -16.858], [-10.325, -5.176, -16.866], [-11.369, -1.968, -16.827], [-5.045, 0.145, -16.853], [-3.963, -3.031, -16.87], [-6.132, -7.288, -16.805], [-9.306, 2.251, -16.844], [-7.188, -4.088, -16.804], [-6.134, -1.986, -15.211], [-9.284, -3.004, -15.154], [-7.201, 1.156, -15.162], [-10.29, 0.117, -15.12], [-2.894, -0.913, -15.113], [-12.481, -4.094, -15.038], [-5.031, -5.164, -14.968], [-8.225, -6.223, -14.934], [-10.378, -5.174, -14.34], [-6.099, -7.299, -14.184], [-3.964, -3.011, -14.299], [-5.123, 0.081, -14.224], [-11.345, -1.973, -14.183], [-9.271, 2.231, -14.178], [-7.175, -3.993, -14.11], [-8.492, -0.294, -12.396], [-4.156, -8.44, -12.129], [-4.338, -4.672, -12.051], [-8.432, -4.914, -11.862], [-4.228, 0.7, -11.807], [-10.587, -0.008, -10.654], [-6.478, 0.042, -10.579], [-2.051, -0.004, -10.52], [-10.575, -4.216, -10.488], [-6.354, -4.202, -10.407], [-6.398, 2.131, -8.95], [-10.599, -2.056, -8.971], [-6.355, -6.371, -8.922], [-6.37, -2.034, -8.944], [-2.134, -2.17, -8.994], [-8.495, -6.372, -7.501], [-8.495, -2.124, -7.501], [-4.247, -6.372, -7.501], [-4.247, -2.124, -7.501], [-8.495, 2.124, -7.501], [-8.495, -4.248, -6.048], [-8.495, 0.0, -6.048], [-4.247, -4.248, -6.048], [-4.247, 0.0, -6.048], [0.0, 0.0, -6.048], [-10.618, -4.248, -4.501], [-10.618, 0.0, -4.501], [-6.371, -4.248, -4.501], [-6.371, 0.0, -4.501], [-2.124, 0.0, -4.501], [-6.371, 2.124, -2.952], [-10.618, -2.124, -2.952], [-6.371, -6.372, -2.952], [-6.371, -2.124, -2.952], [-2.124, -2.124, -2.952], [-8.495, -6.372, -1.5], [-8.495, -2.124, -1.5], [-4.247, -6.372, -1.5], [-4.247, -2.124, -1.5], [-8.495, 2.124, -1.5], [-8.495, -4.248, -0.047], [-8.495, 0.0, -0.047], [-4.247, -4.248, -0.047], [-4.247, 0.0, -0.047], [0.0, 0.0, -0.047], [-10.618, -4.248, 1.5], [-10.618, 0.0, 1.5], [-6.371, -4.248, 1.5], [-6.371, 0.0, 1.5], [-2.124, 0.0, 1.5], [-6.371, 2.124, 3.048], [-10.618, -2.124, 3.048], [-6.371, -6.372, 3.048], [-6.371, -2.124, 3.048], [-2.124, -2.124, 3.048], [-8.495, -6.372, 4.501], [-8.495, -2.124, 4.501], [-4.247, -6.372, 4.501], [-4.247, -2.124, 4.501], [-8.495, 2.124, 4.501], [-8.495, -4.248, 5.954], [-8.495, 0.0, 5.954], [-4.247, -4.248, 5.954], [-4.247, 0.0, 5.954], [0.0, 0.0, 5.954], [-10.618, -4.248, 7.501], [-10.618, 0.0, 7.501], [-6.371, -4.248, 7.501], [-6.371, 0.0, 7.501], [-2.124, 0.0, 7.501], [-6.384, 2.121, 9.052], [-10.583, -2.134, 9.096], [-6.37, -6.367, 9.019], [-6.37, -2.087, 9.063], [-2.171, -2.158, 9.055], [-4.248, -6.386, 10.504], [-8.51, -6.337, 10.471], [-4.283, -2.111, 10.561], [-8.511, 2.086, 10.51], [-8.45, -2.128, 10.588], [-0.724, -0.008, 11.739], [-3.547, 0.056, 11.753], [-4.731, -4.275, 11.954], [-7.741, -4.292, 11.881], [-8.704, 0.014, 12.0], [-2.398, -4.614, 13.47], [-9.529, -3.934, 14.055], [-4.225, 1.26, 14.191], [-8.564, 3.425, 14.236], [-6.229, -2.825, 14.333], [-7.47, 0.266, 14.44], [-5.262, -6.074, 14.631], [-11.571, -2.792, 15.269], [-7.403, -5.007, 15.302], [-6.378, 2.423, 15.343], [-2.11, 0.268, 15.469], [-8.504, -1.833, 15.428], [-9.647, 1.287, 15.438], [-4.128, -3.933, 15.415], [-5.288, -0.752, 15.54], [-9.54, -3.943, 17.021], [-8.486, 3.485, 17.068], [-4.234, 1.365, 17.072], [-3.16, -1.831, 17.095], [-6.339, -2.878, 17.113], [-7.418, 0.294, 17.128], [-10.561, -0.784, 17.122], [-5.26, -6.07, 17.138], [-11.652, -2.892, 18.595], [-6.351, 2.428, 18.596], [-7.398, -5.009, 18.591], [-2.085, 0.301, 18.655], [-8.458, -1.836, 18.659], [-9.531, 1.362, 18.654], [-4.217, -3.952, 18.662], [-5.282, -0.766, 18.707], [-3.162, -1.828, 20.295], [-8.457, 3.486, 20.24], [-5.284, -6.07, 20.275], [-10.598, -0.767, 20.29], [-7.41, 0.297, 20.28], [-4.219, 1.363, 20.255], [-9.527, -3.952, 20.244], [-6.348, -2.891, 20.282], [-9.543, 1.356, 21.852], [-6.349, 2.422, 21.812], [-11.66, -2.883, 21.83], [-8.472, -1.829, 21.876], [-5.286, -0.769, 21.905], [-2.103, 0.299, 21.848], [-7.405, -5.013, 21.834], [-4.229, -3.948, 21.883], [-3.164, -1.827, 23.465], [-8.474, 3.483, 23.406], [-5.282, -6.073, 23.447], [-10.591, -0.765, 23.452], [-7.405, 0.291, 23.461], [-4.224, 1.36, 23.436], [-9.531, -3.95, 23.433], [-6.346, -2.89, 23.466]]}}], "notes_on_the_results": {"notes": ["in cell 1 the two interfaces together are rich in the semiconductor's anions, as the search could choose among a face's endings and add atoms; a real contact with fewer to draw on could have another barrier", "at electron barriers under 0.10 eV the Fermi level is inside r²SCAN's own conduction band, whose electrons may hold the barrier up", "a negative interface energy may mean that the two crystals gain by reacting, or may come from where a free chemical potential was put in its range. The barrier is that of the arrangements found, and another search could give a different one", "the search could add or remove atoms at the chemical potentials given, as if from a reservoir, and the interface energy includes what that gained; had the two crystals been their only source, with pure elements left over or the alloy's proportions shifted, the same cells would give 0.67 J/m², or less if those elements reacted in turn", "along (001) this ordered alloy is a stack of pure planes, and the search tried only three of each face's four endings, so which parent compound's layer meets the contact, and a surplus of up to a plane, may come from that limit or from only a slight preference"]}, "run_times": ["structure search with the learned potential PET-MAD, 4 runs (127 to 177 atoms): 491 to 788 s each on 16 vCPUs (AMD EPYC, Intel Xeon).", "r²SCAN relaxation in our DFT code (171 atoms): 420 s on 16 vCPUs (Intel Xeon).", "r²SCAN single point in our DFT code (171 atoms): 961 s on 60 vCPUs (AMD EPYC)."]}